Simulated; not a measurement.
{"formula": "C9H5N3", "space_group": "P2_1/c", "property": "point defect", "of": {"defect": "P on N's site", "site": ["N", "4e", 0.3819, 0.0381, 0.6582]}, "method": {"name": "HSE06 supercell at one k-point, with the atoms held where r²SCAN+rVV10 left them after a search in PBEsol, and corrected for its size", "program": "VASP 6.6.1, with our DFT code for the band gap and the permittivities, and pydefect 0.10.1 for the correction"}, "notes": ["Charges from +2 to −2 were calculated, in a supercell of 204 atoms whose images lie 10.8 Å apart. There, at one mean-value k-point, away from Γ, VASP relaxed 17 defect structures with PBEsol, and then, with r²SCAN+rVV10, the best at each charge that the defect held. A relaxation stops, often at its first step in the second functional, once it is predicted to gain under 4 meV more in the first or 8 meV in the second, and that gain is counted. One that runs out of steps may have up to 50 meV left. The size correction (after Kumagai and Oba) uses a static permittivity of 2.7 to 4.3 by axis. Of three sites it is on the one that is lowest at a charge of 0, by 0.06 and 0.65 eV in PBEsol. Its other charges were started only there, and on another site its levels may differ.", "VASP then ran HSE06 on one of the defect's structures and on the perfect cell, with the atoms held. Those are the states that were stable in r²SCAN or might become so, and the hybrid hasn't tested any other charge. The valence-band top is the perfect cell's highest level, moved by r²SCAN's step from its k-point to the true top, and the gap of 3.1 eV is HSE06's by our DFT code.", "An electron that might trap itself beside it wasn't sought. Only the nearest neighbours are listed, so longer bonds may be left out.", "The remaining notes are on the crystal's structure and ground state.", "In a crystal of molecules, the gap in r²SCAN+rVV10 was typically 35 to 45% narrower than by G₀W₀ in our tests."], "caution": "Some of these results are doubtful; see the notes after them.", "values": {"host_band_gap_eV": 3.13, "stable_charges": [0], "transition_levels": []}, "structure": {"cell": {"a": 3.74, "b": 18.731, "c": 10.029, "beta": 92.03}, "sites": [["C", "4e", 0.0531, 0.1709, 0.4206], ["C", "4e", 0.1231, 0.1057, 0.4776], ["C", "4e", 0.1654, 0.2346, 0.4849], ["C", "4e", 0.3147, 0.1023, 0.6015], ["C", "4e", 0.3136, 0.6026, 0.6631], ["C", "4e", 0.3532, 0.233, 0.6048], ["C", "4e", 0.3509, 0.028, 0.1642], ["C", "4e", 0.4341, 0.167, 0.6653], ["C", "4e", 0.4354, 0.5389, 0.7265], ["H", "4e", 0.0303, 0.0564, 0.4315], ["H", "4e", 0.0947, 0.6743, 0.1741], ["H", "4e", 0.0989, 0.215, 0.9379], ["H", "4e", 0.1634, 0.6002, 0.5685], ["H", "4e", 0.4412, 0.2183, 0.1543], ["N", "4e", 0.2703, 0.0805, 0.1102], ["N", "4e", 0.3769, 0.6653, 0.7168], ["N", "4e", 0.3819, 0.0381, 0.6582]], "relaxed_in": "r²SCAN+rVV10", "starting_structure": "a measured one from the Crystallography Open Database"}, "ground_state": {"method": "r²SCAN+rVV10", "program": "our DFT code", "energy_above_hull_meV_per_atom": 285, "magnetic_order": "none"}, "notes_on_the_results": {"notes": ["The defect is neutral at every Fermi level, with no level found in the gap. No positive state was found to be stable in the gap. No negative state was found to be stable in the gap.", "Counting from the valence-band top, the study from r²SCAN+rVV10's energies, in the same gap, has no level in the gap.", "At a charge of 0, it has 2 C at 1.73 Å, where N had 2 C at 1.32 to 1.35 Å, and lies 0.3 Å off the site.", "HSE06 often makes so wide a gap too narrow, by a few tenths of an eV or, in the widest, by over 2 eV, so levels may lie further from one edge or both than is given, and one just inside the true gap may be missed."], "on_the_method": {"known_error": "This sort of defect wasn't checked systematically, but donors' levels deeper than 0.1 eV were 0.3 eV from measured ones on average, and anion vacancies' 0.5 eV."}}, "run_times": {"this_property": ["Our DFT code, r²SCAN single point, 2 runs (68 atoms): 14 s (16 k-points) and 38 s (54 k-points) on 16 vCPUs (Intel Xeon).", "Our DFT code, r²SCAN single point with band energies, 3 runs (68 atoms): from 13 s (28 k-points, bands at 4 k-points) to 19 s (16 k-points, bands at 12 k-points) on 16 vCPUs, summing to 49 s.", "Our DFT code, HSE06 single point with band energies (68 atoms, 12 k-points, bands at 2 k-points): 5.1 min on 32 vCPUs (Intel Xeon).", "Our DFT code, r²SCAN DFPT Γ-point phonons, permittivity and Born charges with their ground state (68 atoms, 20 k-points, further k-points of its own for the field's response): 2.5 min on 16 vCPUs (AMD EPYC).", "pydefect, finite-size charge corrections, 13 runs: 3 to 5 s each on 4 vCPUs, summing to 44 s.", "Its runs, timed or not, include those on the perfect crystal, and the semilocal search for the defect's structures."]}}